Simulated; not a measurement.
{"formula": "K3NbTe4", "space_group": "I-43m", "property": "orbital make-up of the electronic states", "method": {"name": "r²SCAN+rVV10, with Löwdin's projections of the states", "program": "our DFT code", "known_error": "In our tests on 61 crystals, our DFT code and VASP agreed within 0.05 eV on a centre and 1 point on a share nine times in ten, but another choice of orbitals often changes a share by 10 to 60% of itself, and typically moves a centre by 0.1 eV, or by 0.3 for an early metal's d and 0.7 for a metal's p."}, "notes": ["Our DFT code projects the states on free atoms' orbitals, made orthogonal by Löwdin's method, and our own script averages over energy, so counts and shares are approximate.", "A shell's centre is the mean energy of the middle 80% of its filled states, over all its element's atoms, and its marks are the means around their 10% and 90% points. Its count includes its share of the bonds, so a formally empty shell has one too.", "Energies are from the valence-band top, and states are counted down to −17 eV. A shell may have gaps between its marks, so its centre is a mean and needn't be a level. Weight in a distant band can pull a mark far out, and the centre too.", "The shares of the highest filled and the lowest empty state are means over any states that are degenerate with them. Those within 0.3 eV can differ, since a flatter band nearby can outweigh that state.", "The rest of the states lies in shells that aren't named, such as most elements' outer s, or in no orbital, as between the atoms. Most metals' empty p shells aren't projected on, so their neighbours' counts and shares take in part of that weight.", "These states are calculated without spin–orbit coupling, which would split Te 5p.", "The remaining notes are on the crystal's structure and ground state.", "Without spin–orbit coupling, a narrow gap in r²SCAN+rVV10 of a compound of Sb, Te, Hg or Tl can be too wide as well as too narrow.", "With spin–orbit coupling a gap in r²SCAN+rVV10 is usually too narrow, so it needn't be nearer the real one than the gap without."], "caution": "The crystal's structure or ground state is in some doubt; see the notes after the results.", "values": {"filled_shells": {"K 3p": {"electrons_per_atom": 6.0, "centre_eV": -13.81, "lower_mark_eV": -13.9, "upper_mark_eV": -13.8}, "Nb 4d": {"electrons_per_atom": 4.0, "centre_eV": -1.96, "lower_mark_eV": null, "upper_mark_eV": -1.2}, "Te 5s": {"electrons_per_atom": 1.8, "centre_eV": -9.97, "lower_mark_eV": -10.3, "upper_mark_eV": -9.2}, "Te 5p": {"electrons_per_atom": 4.7, "centre_eV": -1.48, "lower_mark_eV": -2.5, "upper_mark_eV": -0.5}}, "shares_within_0.3_eV_of_the_valence_band_top_percent": {"Te 5p": 96, "Nb 4d": 2, "the rest": 2}, "shares_within_0.3_eV_of_the_conduction_band_bottom_percent": {"Nb 4d": 66, "Te 5p": 19, "the rest": 14}, "shares_of_the_highest_filled_state_percent": {"Te 5p": 99, "the rest": 1}, "shares_of_the_lowest_empty_state_percent": {"Nb 4d": 73, "Te 5p": 10, "the rest": 18}}, "structure": {"cell": {"a": 8.455}, "sites": [["K", "6b", 0, 0.5, 0.5], ["Nb", "2a", 0, 0, 0], ["Te", "8c", 0.1798, 0.1798, 0.1798]], "relaxed_in": "r²SCAN+rVV10", "starting_structure": "a calculated one, made by putting other elements into a structure from the Materials Project or the Crystallography Open Database and relaxing it with the learned potential PET-OMat"}, "ground_state": {"method": "r²SCAN+rVV10", "program": "our DFT code", "energy_above_hull_meV_per_atom": 20, "magnetic_order": "none"}, "notes_on_the_results": {"notes": ["Part of Nb 4d lies far down, among the s bands, which pull its lower mark down to −5.1 eV, so that isn't given as a value.", "The highest energy at which K 3p holds most of the states is −13.74 eV, and the next band begins 3.15 eV above that.", "The remaining notes are on the crystal's structure and ground state.", "The crystal lies 20 meV per atom above another structure of this formula, one built by analogy with a form of K₃NbS₄, in space group Pnma."]}, "run_times": {"this_property": ["Our DFT code, r²SCAN+rVV10 single point with density of states (8 atoms, 5×5×5 k-mesh, 10×10×10 k-mesh for the density of states): 22 s on 16 vCPUs (Intel Xeon)."]}}